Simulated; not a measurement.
{"formula": "Ba6In5", "space_group": "Immm", "property": "electric field gradients and quadrupole couplings", "method": {"name": "r²SCAN", "program": "dft", "known_error": "In our tests on 74 crystals, none a known magnet or with a U, 83 quadrupole couplings lay typically 10% from the measured ones, but small ones can be far off, and in four salts with nearly degenerate d orbitals Fe's Mössbauer splittings were mostly 1.6 to 3 times too large."}, "notes": ["The gradients are for atoms at rest. Vzz is the tensor's principal value of largest size. A coupling is the size of eQVzz/h, for the isotope's tabulated quadrupole moment Q (Stone, IAEA, INDC(NDS)-0833, 2021). A site's number counts its element's sites in the structure's order.", "Spin–orbit coupling is left out, which can move the gradients at and beside In. In our tests it moved some heavy elements' by next to nothing, and Bi's in Bi₂Se₃ by over half.", "The gradients are those of the magnetic state, whose order, uneven filling of the orbitals or slight distortion can give a site a gradient or an asymmetry that the structure's symmetry forbids. Where it makes a site's atoms differ, the largest is given. An NQR line leaves out the hyperfine field of that order, which would split it."], "caution": "Some of these results are doubtful; see the notes after them.", "structure": {"cell": {"a": 5.986, "b": 8.597, "c": 17.995}, "sites": [["Ba", "4g", 0, 0.246, 0], ["Ba", "8l", 0, 0.2488, 0.3372], ["In", "2b", 0, 0.5, 0.5], ["In", "4i", 0, 0, 0.1729], ["In", "4j", 0.5, 0, 0.3256]], "relaxed_in": "r²SCAN", "starting_structure": "a calculated one from the Alexandria database"}, "values": {"sites": {"Ba1": {"Vzz_1e21_V_per_m2": 3.37, "asymmetry": 0.61, "isotope": "137Ba", "quadrupole_coupling_size_MHz": 19.2, "highest_NQR_line_MHz": 10.2}, "Ba2": {"Vzz_1e21_V_per_m2": 4.21, "asymmetry": 0.42, "isotope": "137Ba", "quadrupole_coupling_size_MHz": 24.0, "highest_NQR_line_MHz": 12.4}, "In1": {"Vzz_1e21_V_per_m2": -8.96, "asymmetry": 0.5, "Vzz_axis": "along b", "isotope": "115In", "quadrupole_coupling_size_MHz": 167, "highest_NQR_line_MHz": 27.3}, "In2": {"Vzz_1e21_V_per_m2": -1.16, "asymmetry": 0.7, "Vzz_axis": "along b", "isotope": "115In", "quadrupole_coupling_size_MHz": 21.6, "highest_NQR_line_MHz": 3.45}, "In3": {"Vzz_1e21_V_per_m2": -3.98, "asymmetry": 0.81, "Vzz_axis": "along c", "isotope": "115In", "quadrupole_coupling_size_MHz": 74.4, "highest_NQR_line_MHz": 11.7}}}, "ground_state": {"method": "r²SCAN", "program": "dft", "energy_above_hull_meV_per_atom": 51, "magnetic_order": "ferrimagnetic"}, "notes_on_the_results": {"notes": ["At In2, a coarser mesh of k-points changes the gradient by 6%.", "By Löwdin's projections, In1's p orbital along the axis of Vzz holds 0.87 electrons, and the two across it 0.68 each on average; In2's p orbital along the axis of Vzz holds 0.67 electrons, and the two across it 0.65 each on average; In3's p orbital along the axis of Vzz holds 0.77 electrons, and the two across it 0.69 each on average. These counts move charge from anions to cations, so they compare only between sites with like neighbours, and to about 0.03 electron. In our tests an imbalance of under 0.2 electron followed the gradient poorly.", "At Ba1 and Ba2, a coarser mesh of k-points may change the gradient by up to a quarter, or by 0.04 × 10²¹ V/m² where it is small.", "Where the asymmetry is near 1, Vzz's sign and axis say little.", "The remaining notes are on the crystal's structure and ground state.", "DFT often gives a metal weak moments that the real one lacks, so this one's may not be real."]}, "run_times": {"this_property": ["r²SCAN single point with electric field gradients, 2 runs (11 atoms, spin-polarised): 95 s (192 k-points) and 1.7 min (432 k-points) on 16 vCPUs (AMD EPYC).", "r²SCAN single point (11 atoms, 192 k-points, spin-polarised): 83 s on 16 vCPUs (AMD EPYC).", "Together these used 74 vCPU-minutes."]}}